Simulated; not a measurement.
{"formula": "Na2Rh2GeS6", "space_group": "C2/m", "property": "relaxed structure and formation energy", "method": {"name": "r²SCAN", "program": "dft", "known_error": "On compounds other than oxides and halides in our tests, it missed measured formation enthalpies by 0.06 eV per atom and volumes by 1.6% on average. Its competing phases and elements may have used any of our builds. Put on one zero, their energies agreed within 0.13 meV per atom in nine of ten, but about one magnetic run in fifty ended in another state."}, "notes": ["A learned potential took the relaxation's first steps, and DFT finished it. No distortion of lower symmetry was looked for, except any that an order of spins or orbitals brings, so the crystal may be unstable against one.", "The hull is built from a list of measured and predicted phases of these elements, in the same method. Most of those were relaxed by a learned potential and then loosely by DFT, which in a few left the potential's cell as it was.", "In our tests the cohesive energies of 22 transition metals missed by 0.4 eV per atom on average, and a compound carries its elements' errors in proportion.", "A label such as S1 counts that element's sites, in the structure's order.", "The formation energy is relative to bcc Na, fcc Rh, diamond Ge and orthorhombic S₈.", "Our list of phases has no other structure of this formula, so none was compared.", "The gap in r²SCAN is typically 20 to 30% too narrow, by our tests."], "structure": {"cell": {"a": 6.101, "b": 10.642, "c": 6.874, "beta": 107.31}, "sites": [["Na", "4g", 0, 0.1659, 0], ["Rh", "4h", 0, 0.3326, 0.5], ["Ge", "2c", 0, 0, 0.5], ["S", "4i", 0.2722, 0, 0.3091], ["S", "8j", 0.233, 0.1702, 0.6912]], "relaxed_in": "r²SCAN", "before_relaxation": {"source": "a calculated one from the Alexandria database", "space_group": "C2/m", "cell": {"a": 6.161, "b": 10.759, "c": 6.907, "beta": 107.46}, "sites": [["Na", "4g", 0, 0.1654, 0], ["Rh", "4h", 0, 0.3327, 0.5], ["Ge", "2c", 0, 0, 0.5], ["S", "4i", 0.274, 0, 0.3107], ["S", "8j", 0.2333, 0.1713, 0.69]]}}, "values": {"formation_energy_eV_per_atom": -0.845, "energy_above_hull_meV_per_atom": 0, "cohesive_energy_eV_per_atom": 3.99, "band_gap_eV": 1.89, "gap_is_direct": false, "least_direct_gap_eV": 2.05, "density_g_per_cm3": 4.03, "volume_Å3_per_atom": 19.37, "magnetic_order": "none", "dimensions_of_bonding": 3, "is_polar": false, "nearest_neighbours_Å": {"Rh–S": 2.37, "Ge–S": 2.4, "Na–S": 2.85}, "neighbours": {"Na": "6 S (2 at 2.85, 2 at 2.88 and 2 at 2.89 Å) [NaS₆ octahedron, angles 75 to 105°]", "Rh": "6 S (2 at 2.37, 2 at 2.38 and 2 at 2.40 Å) [RhS₆ octahedron, angles 84 to 95°]", "Ge": "6 S (2 at 2.40 and 4 at 2.43 Å) [GeS₆ octahedron, angles 84 to 96°]", "S1": "2 Rh at 2.40 Å, 1 Ge at 2.40 Å and 2 Na at 2.88 Å", "S2": "2 Rh at 2.37 and 2.38 Å, 1 Ge at 2.43 Å and 2 Na at 2.85 and 2.89 Å"}, "shortest_distances_of_other_pairs_Å": {"Rh–Rh": 3.52, "Na–Na": 3.53, "Rh–Ge": 3.53, "Na–Rh": 3.86, "Na–Ge": 3.86}, "lowest_mixture_of_other_formulas": [{"formula": "Na2GeS3", "space_group": "P2_1/c", "share_of_atoms": 0.545, "formation_energy_eV_per_atom": -1.001, "structure_is_from": "the Materials Project"}, {"formula": "Rh2S3", "space_group": "Pbcn", "share_of_atoms": 0.455, "formation_energy_eV_per_atom": -0.626, "structure_is_from": "the Materials Project"}], "energy_above_that_mixture_meV_per_atom": -14}, "notes_on_the_results": {"notes": ["Through its 6 S, Na shares edges with 3 Na, 4 Rh and 2 Ge, and corners with 4 Rh and 2 Ge. Through its 6 S, Rh shares edges with 4 Na, 3 Rh and 3 Ge, and corners with 4 Na. Through its 6 S, Ge shares edges with 4 Na and 6 Rh, and corners with 4 Na.", "No moments survive from a start with parallel spins.", "The band gap is indirect, from a point near k = (0.57, 0, −0.64) to a point near k = (0.18, 0.52, 0.12). The least direct gap lies at a point near k = (0.18, 0.47, 0.12). Here k is in the reciprocal axes of the conventional cell."]}, "run_times": {"relaxation_and_ground_state": ["The learned potential PET-MAD, first guess at the structure, which DFT may not use (11 atoms): 12 s on 4 vCPUs (Intel Xeon).", "r²SCAN single point, 2 runs (11 atoms): 17 s (180 k-points) and 23 s (45 k-points, spin-polarised) on 4 vCPUs (Intel Xeon).", "r²SCAN relaxation (11 atoms, 45 k-points, 5 steps): 15 s on 4 vCPUs (Intel Xeon).", "r²SCAN single point with band energies (11 atoms, 45 k-points, bands at 99 k-points): 4 s on 16 vCPUs (AMD EPYC).", "r²SCAN single point with band energies, 2 runs (11 atoms, 45 k-points): 10 s (bands at 34 k-points) and 15 s (bands at 41 k-points) on 4 vCPUs (Intel Xeon).", "Together these used 7.2 vCPU-minutes."]}}